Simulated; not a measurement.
{"formula": "Ba3OS2", "space_group": "C2/c", "property": "orbital make-up of the electronic states", "method": {"name": "r²SCAN+rVV10, with Löwdin's projections of the states", "program": "our DFT code", "known_error": "In our tests on 61 crystals, our DFT code and VASP agreed within 0.05 eV on a centre and 1 point on a share nine times in ten, but another choice of orbitals often changes a share by 10 to 60% of itself, and typically moves a centre by 0.1 eV, or by 0.3 for an early metal's d and 0.7 for a metal's p."}, "notes": ["Our DFT code projects the states on free atoms' orbitals, made orthogonal by Löwdin's method, and our own script averages over energy, so counts and shares are approximate.", "A shell's centre is the mean energy of the middle 80% of its filled states, over all its element's atoms, and its marks are the means around their 10% and 90% points. Its count includes its share of the bonds, so a formally empty shell has one too.", "What a shell has below the lowest energy that is counted, as in the 2s bands of N, O and F, is left out, so its count can be short.", "Energies are from the valence-band top, and states are counted down to −12 eV, or −17 for Ba 5p. A shell may have gaps between its marks, so its centre is a mean and needn't be a level. Weight in a distant band can pull a mark far out, and the centre too.", "The shares of the highest filled and the lowest empty state are means over any states that are degenerate with them. Those within 0.3 eV can differ, since a flatter band nearby can outweigh that state.", "The rest of the states lies in shells that aren't named, such as most elements' outer s, or in no orbital, as between the atoms. Most metals' empty p shells aren't projected on, so their neighbours' counts and shares take in part of that weight.", "The empty d shell of Ba is projected on for the shares, and not for the counts.", "The d shell of Ba is wide enough to take in part of the neighbours' states, so its weight in the filled states can be too high.", "These states are calculated without spin–orbit coupling, which would split Ba 5p.", "The remaining notes are on the crystal's structure and ground state.", "The gap in r²SCAN+rVV10 is typically 20 to 30% too narrow, by our tests."], "values": {"filled_shells": {"Ba 5p": {"electrons_per_atom": 5.9, "centre_eV": -11.39, "lower_mark_eV": -12.1, "upper_mark_eV": -10.3}, "O 2p": {"electrons_per_atom": 5.4, "centre_eV": -1.03, "lower_mark_eV": -2.3, "upper_mark_eV": -0.2}, "S 3p": {"electrons_per_atom": 5.4, "centre_eV": -0.72, "lower_mark_eV": -1.4, "upper_mark_eV": -0.2}}, "shares_within_0.3_eV_of_the_valence_band_top_percent": {"S 3p": 62, "O 2p": 26, "Ba 5d": 6, "the rest": 6}, "shares_within_0.3_eV_of_the_conduction_band_bottom_percent": {"Ba 5d": 89, "O 2p": 3, "S 3p": 2, "the rest": 5}, "shares_of_the_highest_filled_state_percent": {"S 3p": 63, "O 2p": 27, "Ba 5d": 4, "the rest": 6}, "shares_of_the_lowest_empty_state_percent": {"Ba 5d": 92, "O 2p": 4, "S 3p": 1, "the rest": 4}}, "structure": {"cell": {"a": 6.846, "b": 13.933, "c": 15.253, "beta": 95.2}, "sites": [["Ba", "4e", 0, 0.0217, 0.25], ["Ba", "4e", 0, 0.3953, 0.25], ["Ba", "8f", 0.1766, 0.3195, 0.8698], ["Ba", "8f", 0.2323, 0.0969, 0.5274], ["O", "8f", 0.22, 0.4938, 0.8432], ["S", "8f", 0.24, 0.102, 0.9278], ["S", "8f", 0.2217, 0.2094, 0.3429]], "relaxed_in": "r²SCAN+rVV10", "starting_structure": "a calculated one from the Alexandria database"}, "ground_state": {"method": "r²SCAN+rVV10", "program": "our DFT code", "energy_above_hull_meV_per_atom": 107, "magnetic_order": "none"}, "notes_on_the_results": {"notes": ["The highest energy at which Ba 5p holds most of the states is −10.37 eV, and the next band begins 0.10 eV above that."]}, "run_times": {"this_property": ["Our DFT code, r²SCAN+rVV10 single point with density of states, 2 runs (24 atoms, 48 k-points, 324-point k-mesh for the density of states): 65 s to 2.2 min each on 16 vCPUs.", "Of these, the runs added for the analysis of the shells (methods run: r²SCAN+rVV10) used 36 vCPU-minutes.", "Of these, the runs added for the analysis of the band edges (methods run: r²SCAN+rVV10) used 17 vCPU-minutes.", "A calculation may also rest on runs that weren't added for it."]}}